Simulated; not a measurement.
{"series": "Ions by the loss of CO from FeHₙ(CO)4, in the gas", "what_changes": "the number of H ligands, n", "about": "These values are gathered from the members' own records, and the series may have further members that aren't given here. A pair of members is compared in the methods that have both. The methods disagree on it if two put it in opposite orders, each by more than any stated margin, and it's otherwise too close to tell if one is within that margin. Signs are counted likewise. A percentage is null where the mean size is within the margin. Agreement between methods doesn't show that they're right.", "quantities": [{"quantity": "the threshold at 0 K of dissociative ionisation, in eV", "methods_and_checks": ["A threshold is the least energy that an electron has to bring for the parts at rest, with no barrier or resonance calculated, and a negative one means that the step gives out energy. Single points in PySCF, in a triple-zeta basis with diffuse functions (quadruple zeta for CCSD(T)), on ωB97X-D3(BJ) structures, with a shared spin–orbit shift and, unless the value is vertical, zero-point energy. A member may never have been made. Each ion has the lowest form that any start reached. Other isomers weren't searched for, and may lie lower. The check that follows covers only the members that are marked as within it. On 16 measured thresholds of dissociative ionisation (of halomethanes, three hydrides and three carbonyls), ωB97M-V is off by a mean of 0.25 eV (2.1%), which passes the limit of 3% that was set beforehand, as do its trends."], "members": [{"member": "e⁻ + Fe(CO)4 → Fe(CO)3⁺ + CO + 2 e⁻", "note": "The methods disagree on the spin of Fe(CO)4: the singlet is lower in B2GP-PLYP-D3(BJ), by up to 1.11 eV. The relaxed Fe(CO)4 is taken as the triplet in every method. ωB97M-V is 0.87 eV from CCSD(T) for this value, so the main value is unsure. Its own record has more doubts.", "ωB97M-V": 7.89, "PBE0-D3(BJ)": 8.49, "r²SCAN-D4": 9.51, "B2GP-PLYP-D3(BJ)": 8.96, "CCSD(T)": 8.76}, {"member": "e⁻ + FeH(CO)4 → FeH(CO)3⁺ + CO + 2 e⁻", "note": "ωB97M-V lies 0.51 eV outside the other functionals' range for this value, so the main value is unsure. In smaller compounds of transition metals where it did so, CCSD(T) usually lay towards the others.", "ωB97M-V": 8.64, "PBE0-D3(BJ)": 9.15, "r²SCAN-D4": 10.01, "B2GP-PLYP-D3(BJ)": 10.36}], "agreement": {"margin": 0.05, "all methods": {"on_each_member's_sign": {"agree": 2, "disagree": 0}, "on_each_pair's_order": {"agree": 1, "disagree": 0}}, "PBE0-D3(BJ) against ωB97M-V": {"on_each_member's_sign": {"agree": 2, "disagree": 0}, "on_each_pair's_order": {"agree": 1, "disagree": 0}, "mean_difference": 0.555, "mean_absolute_difference_as_percent_of_the_mean_size": 6.7, "mean_absolute_difference_in_changes_between_members_as_percent_of_their_mean_size": 12.0}, "r²SCAN-D4 against ωB97M-V": {"on_each_member's_sign": {"agree": 2, "disagree": 0}, "on_each_pair's_order": {"agree": 1, "disagree": 0}, "mean_difference": 1.49, "mean_absolute_difference_as_percent_of_the_mean_size": 18.1, "mean_absolute_difference_in_changes_between_members_as_percent_of_their_mean_size": 33.3}, "B2GP-PLYP-D3(BJ) against ωB97M-V": {"on_each_member's_sign": {"agree": 2, "disagree": 0}, "on_each_pair's_order": {"agree": 1, "disagree": 0}, "mean_difference": 1.4, "mean_absolute_difference_as_percent_of_the_mean_size": 16.9, "mean_absolute_difference_in_changes_between_members_as_percent_of_their_mean_size": 86.7}}}, {"quantity": "the threshold at 0 K of dissociative attachment, with the electron on what remains, in eV", "methods_and_checks": ["A threshold is the least energy that an electron has to bring for the parts at rest, with no barrier or resonance calculated, and a negative one means that the step gives out energy. Single points in PySCF, in a triple-zeta basis with diffuse functions (quadruple zeta for CCSD(T)), on ωB97X-D3(BJ) structures, with a shared spin–orbit shift and, unless the value is vertical, zero-point energy. A member may never have been made. Each ion has the lowest form that any start reached. Other isomers weren't searched for, and may lie lower. Thresholds of attachment aren't checked against measurements."], "members": [{"member": "e⁻ + Fe(CO)4 → Fe(CO)3⁻ + CO", "note": "The methods disagree on the spin of Fe(CO)4: the singlet is lower in B2GP-PLYP-D3(BJ), by up to 1.11 eV. The relaxed Fe(CO)4 is taken as the triplet in every method. The methods disagree on the spin of Fe(CO)3⁻: the quartet is lower in B2GP-PLYP-D3(BJ), by up to 0.21 eV. The relaxed Fe(CO)3⁻ is taken as the doublet in every method. Its own record has more doubts.", "ωB97M-V": -0.09, "PBE0-D3(BJ)": -0.14, "r²SCAN-D4": -0.24, "B2GP-PLYP-D3(BJ)": 0.17, "CCSD(T)": -0.14}, {"member": "e⁻ + FeH(CO)4 → FeH(CO)3⁻ + CO", "note": "The methods disagree on the spin of FeH(CO)3⁻: the singlet is lower in B2GP-PLYP-D3(BJ), by up to 0.49 eV. The relaxed FeH(CO)3⁻ is taken as the triplet in every method. The double hybrid lies 1.51 eV outside the other functionals' range for this value. Either side may be wrong, as where one determinant describes a species badly. Its own record has more doubts.", "ωB97M-V": -0.35, "PBE0-D3(BJ)": -0.32, "r²SCAN-D4": -0.27, "B2GP-PLYP-D3(BJ)": 1.24}], "agreement": {"margin": 0.05, "all methods": {"on_each_member's_sign": {"agree": 0, "disagree": 2}, "on_each_pair's_order": {"agree": 0, "disagree": 1}}, "PBE0-D3(BJ) against ωB97M-V": {"on_each_member's_sign": {"agree": 2, "disagree": 0}, "on_each_pair's_order": {"agree": 1, "disagree": 0}, "mean_difference": -0.01, "mean_absolute_difference_as_percent_of_the_mean_size": 18.2, "mean_absolute_difference_in_changes_between_members_as_percent_of_their_mean_size": 30.8}, "r²SCAN-D4 against ωB97M-V": {"on_each_member's_sign": {"agree": 2, "disagree": 0}, "on_each_pair's_order": {"agree": 0, "disagree": 0, "too_close_to_tell": 1}, "mean_difference": -0.035, "mean_absolute_difference_as_percent_of_the_mean_size": 52.3, "mean_absolute_difference_in_changes_between_members_as_percent_of_their_mean_size": 88.5}, "B2GP-PLYP-D3(BJ) against ωB97M-V": {"on_each_member's_sign": {"agree": 0, "disagree": 2}, "on_each_pair's_order": {"agree": 0, "disagree": 1}, "mean_difference": 0.925, "mean_absolute_difference_as_percent_of_the_mean_size": 420.5, "mean_absolute_difference_in_changes_between_members_as_percent_of_their_mean_size": 511.5}}}]}